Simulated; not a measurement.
{"formula": "Sr2YBiO6", "space_group": "R-3", "property": "electric field gradients and quadrupole couplings", "method": {"name": "r²SCAN", "program": "dft", "known_error": "In our tests on 74 crystals, 83 quadrupole couplings of various elements lay typically 10% from the measured ones, and within 25% four times in five, though small ones can be far off."}, "notes": ["The gradients are for atoms at rest. Vzz is the tensor's principal value of largest size. A coupling is the size of eQVzz/h, for the isotope's tabulated quadrupole moment Q (Stone, IAEA, INDC(NDS)-0833, 2021, and for Bi arXiv:2503.19488). The gradients are calculated with harder PAW data than usual, which can change the gradients at elements other than Bi by about a tenth.", "Spin–orbit coupling is left out, which can move the gradients at and beside Bi. In our tests it moved some heavy elements' by next to nothing, and Bi's in Bi₂Se₃ by over half.", "The remaining notes are on the crystal's structure and ground state.", "The gap in r²SCAN is typically 20 to 30% too narrow, by our tests."], "values": {"sites": {"Sr": {"Vzz_1e21_V_per_m2": 7.07, "asymmetry": 0.0, "isotope": "87Sr", "quadrupole_coupling_size_MHz": 52.1, "highest_NQR_line_MHz": 8.69}, "Y": {"Vzz_1e21_V_per_m2": 3.93, "asymmetry": 0.0}, "Bi": {"Vzz_1e21_V_per_m2": 0.29, "asymmetry": 0.0, "Vzz_axis": "along c", "isotope": "209Bi", "quadrupole_coupling_size_MHz": 2.91, "highest_NQR_line_MHz": 0.486}, "O": {"Vzz_1e21_V_per_m2": 8.03, "asymmetry": 0.26, "isotope": "17O", "quadrupole_coupling_size_MHz": 4.97, "highest_NQR_line_MHz": 1.47}}}, "structure": {"cell": {"a": 5.992, "c": 14.419}, "sites": [["Sr", "6c", 0, 0, 0.2566], ["Y", "3a", 0, 0, 0], ["Bi", "3b", 0, 0, 0.5], ["O", "18f", 0.0164, 0.426, 0.2501]], "relaxed_in": "r²SCAN", "starting_structure": "a calculated one from the Open Quantum Materials Database"}, "ground_state": {"method": "r²SCAN", "program": "dft", "energy_above_hull_meV_per_atom": 16, "magnetic_order": "none"}, "notes_on_the_results": {"notes": ["By Löwdin's projections, Bi's p orbital along the axis of Vzz holds 0.57 electrons, and the two across it 0.57 each on average. These counts move charge from anions to cations, so they compare only between sites with like neighbours, and to about 0.03 electron. In our tests an imbalance of under 0.2 electron followed the gradient poorly.", "The remaining notes are on the crystal's structure and ground state.", "The crystal lies 16 meV per atom above another structure of this formula, one built by analogy with a form of Sr₂DyBiO₆, in space group P2_1/c."]}, "run_times": {"this_property": ["r²SCAN single point with electric field gradients (10 atoms, 7×7×7 k-mesh, 800 eV cutoff): 22 s on 4 vCPUs (AMD EPYC).", "r²SCAN single point (10 atoms, 7×7×7 k-mesh): 16 s on 4 vCPUs (AMD EPYC).", "Together these used 2.5 vCPU-minutes."]}}